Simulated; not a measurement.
{"formula": "PbAlO(BO3)", "space_group": "Pnma", "property": "the elastic constants, and the bulk, shear and Young's moduli", "method": {"name": "small strains, starting from the crystal as relaxed in revPBE+D3", "program": "our DFT code", "run_in": "revPBE+D3", "as_run": ["Our DFT code strained the relaxed crystal, in revPBE+D3."], "by_quantity": ["bulk modulus: revPBE+D3, Hill's mean"], "in_general": "The cell is strained slightly along each independent direction, its atoms are relaxed, and the elastic constants are read from the stresses, in the ground state's own method and magnetic order. The moduli are Hill's means for a dense polycrystal at 0 K. They say how a perfect crystal gives at first, and nothing of when it yields or breaks. Our DFT code, VASP or ABINIT gives the forces and stresses, and our own scripts fit the constants to them. Outside our DFT code they also relax the atoms, and they correct VASP's stress for its cutoff."}, "notes": ["Our DFT code strained the relaxed crystal, in revPBE+D3."], "caution": "Some of these results are doubtful; see the notes after them.", "values": {"bulk_modulus_in_GPa": 86, "shear_modulus_in_GPa": 50, "Young's_modulus_in_GPa": 126}, "structure": {"cell": {"a": 6.843, "b": 5.774, "c": 8.2}, "sites": [["Pb", "4c", 0.0473, 0.25, 0.3616], ["Al", "4a", 0, 0, 0], ["B", "4c", 0.2718, 0.25, 0.7572], ["O", "4c", 0.1712, 0.25, 0.9041], ["O", "4c", 0.3958, 0.25, 0.392], ["O", "8d", 0.1758, 0.5427, 0.1838]], "relaxed_in": "revPBE+D3", "starting_structure": "a measured one from the Crystallography Open Database"}, "notes_on_the_results": {"notes": ["Elastic constants in GPa (atoms relaxed under strains of about 1%, x along a and y in the plane of a and b): C₁₁ = 88.6, C₁₂ = 36.0, C₁₃ = 88.1, C₂₂ = 228, C₂₃ = 69.6, C₃₃ = 153, C₄₄ = 88.9, C₅₅ = 73.4, C₆₆ = 55.6.", "A polycrystal, by Hill's mean: bulk modulus 85.9 GPa, shear modulus 50.2 GPa, Young's modulus 126 GPa, Poisson's ratio 0.26. The crystal is so anisotropic that the mean is only a rough guide, since Reuss's and Voigt's bounds put the shear modulus between 38.4 and 62.0 GPa."]}, "run_times": {"this_calculation": ["Our DFT code, revPBE+D3 relaxation in a fixed cell for the elastic constants, 7 runs (28 atoms, 72 k-points): from 10 s (1 step) to 25 s (5 steps) on 16 vCPUs, summing to 2.0 min."]}}